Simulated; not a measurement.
{"formula": "BaVSi2O7", "space_group": "I4/m", "property": "surface energy and band edges", "of": {"face": "(1 0 1)", "termination": "O, with O at 0.31 Å and V at 0.70 Å beneath it as cut"}, "method": {"name": "r²SCAN+U (U = 1 eV on V) on a slab, with HSE06 for the band edges that are marked so", "program": "dft", "known_error": "Magnets with a gap are untested, and on ten faces of other crystals ionisation energies were on average 0.8 eV too low in r²SCAN and 0.4 eV off in HSE06, and up to 1.7 and 1.1 too low. No slab in those tests had a U."}, "notes": ["The slab was started in the crystal's magnetic order, and no other was tried at the face.", "The band edges are the crystal's own, and leave out the face's states in the gap.", "The moments are sizes, for each element's outermost atoms, however deep those lie. Each is within a sphere whose radius is about 0.4 of its atom's shortest bond, so a change in that bond at the face changes the value by that alone.", "The cut breaks 12.6 Ba–O (2.77 to 3.29 Å) and 8.4 V–O (1.96 Å) bonds per nm², for the two new faces together.", "The slab is bare and stoichiometric. A learned potential (PET-OMat) chose its cut and starting positions, from which r²SCAN+U relaxed it, with its middle held. A reconstruction may have been missed.", "The remaining notes are on the crystal's structure and ground state.", "A real form can lie above another if it is made at high pressure or temperature. DFT can also misrank two forms, as r²SCAN puts rutile above anatase, and hcp Co above bcc.", "r²SCAN+U can choose the wrong magnetic order, or give one to a crystal that really has none.", "A U can give moments to a compound with one d electron that really has none, as it does the metal SrVO₃, and VO₂, whose ions really pair."], "caution": "Some of these results are doubtful; see the notes after them.", "values": {"surface_energy_J_per_m2": 0.9, "ionisation_energy_eV": 6.59, "electron_affinity_eV": 4.06, "ionisation_energy_hse06_eV": 7.66, "electron_affinity_hse06_eV": 3.47, "gap_at_face_eV": 2.32, "filled_surface_states_above_valence_top_eV": 0.21, "tensile_surface_stress_averaged_over_directions_N_per_m": -0.7, "outer_atoms_move_out_from_slab_middle_A": {"O": -0.05}, "moment_within_spheres_of_topmost_atoms_μB": {"V": 0.7}, "their_moment_within_spheres_in_the_crystal_μB": {"V": 0.7}}, "structure": {"cell": {"a": 7.063, "c": 11.458}, "sites": [["Ba", "4d", 0, 0.5, 0.25], ["V", "4e", 0, 0, 0.1601], ["Si", "8h", 0.2586, 0.2918, 0], ["O", "4e", 0, 0, 0.3001], ["O", "8h", 0.2289, 0.5202, 0], ["O", "16i", 0.1623, 0.214, 0.1183]], "relaxed_in": "r²SCAN+U (U = 1 eV on V)", "starting_structure": "a calculated one from the Materials Project", "slab": {"atoms": 66, "thickness_A": 18.0, "surface_cell": {"a": 7.06, "b": 7.6, "gamma": 117.7}}}, "ground_state": {"method": "r²SCAN+U", "program": "dft", "energy_above_hull_meV_per_atom": 10, "magnetic_order": "antiferromagnetic"}, "notes_on_the_results": {"notes": ["Relaxing moves O atoms by up to 3.5 Å, so the values are of a face that has rearranged, and may no longer end as it was cut.", "In HSE06 the crystal and the slab may have their open shells in different states, so its band edges are less sure.", "The surface stress isn't converged with thickness: a thinner slab gives -1.0 N/m.", "In the slab's middle, the orbitals that have a U started from the crystal's own filling. Near its faces they went on from a thinner slab's, which had started from that too. The free atoms were slightly shaken. Some or all of the outer V ions ended in another filling than the crystal's. The outer ions' other fillings weren't searched, and one may lie lower.", "The remaining notes are on the crystal's structure and ground state.", "The crystal lies 10 meV per atom above another structure of this formula, one from the Materials Project in space group Cmcm."]}, "run_times": {"this_property": ["The learned potential PET-OMat, first guess at the structure, which DFT may not use (22 atoms): 10 s on 4 vCPUs (AMD EPYC).", "The learned potential PET-OMat, screening and relaxations of candidate slabs, 4 runs: from 4.8 min (at most 96 atoms, 1 face) to 20 min (at most 96 atoms, 8 faces) on 16 vCPUs (AMD EPYC), summing to 42 min.", "r²SCAN+U relaxation in a fixed cell, 8 runs (spin-polarised): from 24 s (22 atoms, 36 k-points, 6 steps) to 5.7 min (132 atoms, 6 k-points, cell with vacuum, 8 steps) on 16 vCPUs (AMD EPYC), summing to 18 min.", "r²SCAN+U single point, 3 runs (22 atoms, spin-polarised): from 43 s (36 k-points) to 54 s (45 k-points) on 4 vCPUs (AMD EPYC), summing to 2.5 min.", "r²SCAN+U single point, 7 runs (spin-polarised, cell with vacuum): from 23 s (44 atoms, 4 k-points) to 2.4 min (132 atoms, 6 k-points) on 16 vCPUs (AMD EPYC), summing to 6.9 min.", "r²SCAN+U single point with band energies, 2 runs (spin-polarised, cell with vacuum): 2.1 min (66 atoms, 9 k-points, bands at 20 k-points) and 7.4 min (132 atoms, 6 k-points, bands at 17 k-points) on 16 vCPUs (AMD EPYC).", "r²SCAN+U single point with band energies (22 atoms, 3×3×3 k-mesh, bands at 1 k-point, spin-polarised): 20 s on 4 vCPUs (AMD EPYC).", "HSE06 single point with band energies (22 atoms, 3×3×3 k-mesh, bands at 4 k-points, spin-polarised): 40 s on 16 vCPUs (AMD EPYC).", "HSE06 single point (44 atoms, 4 k-points, spin-polarised, cell with vacuum): 19 min on 16 vCPUs (AMD EPYC).", "HSE06 single point (88 atoms, 2 k-points, spin-polarised, cell with vacuum): 25 min on 32 vCPUs (AMD EPYC).", "Together these used 39 vCPU-hours.", "These runs were for 3 cuts of its faces together."]}}